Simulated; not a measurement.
{"material": "amorphous SiO₂/largely crystalline HfO₂ with an oxide layer of 50% Be and 50% Tm", "family": "dipole layers between amorphous silica and largely crystalline hafnia", "design": {"dopant": "Be", "codopant": "Tm", "share": 50}, "added_cations_1e14_per_cm2": {"Be": 3.63, "Tm": 3.63}, "method": "Learned potentials made this structure. NEP89 quenched the two films, and PET-MAD relaxed them, and then, with every mass set to 25 u, melted the middle of the stack at 5000 K, held it at 3200 K for 4.5 ps, cooled it to 1400 K in 9 ps and then to 100 K, and relaxed it. r²SCAN in our DFT code at 500 eV (PAW, Γ point, dipole correction) then relaxed it for up to 12 steps, towards 0.12 eV/Å. Atoms tagged 0 stayed where the potentials put them, and those tagged 2 moved as one body. The undoped stacks' and crystalline oxides' values were calculated beforehand in our DFT code, with the same PAW files. A threshold shift is the vacuum step of a blank, which is the same stack with a layer of HfO₂, less this stack's. The learned potential is poor for open 4f shells, so it melted Lu in place of Tm, and only the DFT relaxation tells the two apart. There Tm is trivalent, with its 4f electrons held in the core, so their levels are left out of the gap.", "check_against_measurements": "This method missed its check: for six elements, differences between mean shifts were 0.32 V off, where 0.25 was allowed and predicting no change gives 0.44. That supports a large change's direction, and not its size. The other quantities are unchecked. No measured shift was compared for Be. No measured shift was compared for Tm.", "limits": "There is no silicon channel, gate metal or fixed charge, and the layer was put at the interface by hand. The potentials have no explicit long-range electrostatics. PET-MAD's energies favour large dipoles more than r²SCAN's do, so it probably exaggerates differences between layers. The slab's free faces can set its gap. The melt's height is fixed by an assumed volume for each oxide, which the added thickness mostly repeats.", "note": "This is one small glass. Its step scatters from glass to glass by 0.6 to 1.2 V, depending on the layer, so only the mean of many is a prediction. A state's shares are as our DFT code divides it among the atoms, and another division would give other shares.", "caution": "Some of these results are doubtful; see the notes after them.", "zero_of_the_shifts": "The blank only adds HfO₂ to HfO₂, which should shift nothing, yet its vacuum step lies 0.26 ± 0.05 V from that of the stack with no layer, for an unknown cause. So the zero of these shifts is unsure by about that much, and those from the blank were mostly more negative than the measured ones. This layer's mean shift is negative from the blank and positive from the stack with no layer, so the calculation doesn't show which way it moves a threshold.", "threshold_shift_of_all_cells_V": {"mean": -0.06, "standard_error": 0.083, "cells": 127, "mean_from_the_stack_with_no_layer": 0.203}, "r2SCAN": {"vacuum_step_hafnia_less_silica_eV": -1.187, "slab_gap_eV": 4.082, "highest_filled_state_shares": {"O": 0.94, "Si": 0.04, "Hf": 0.0, "Tm": 0.01, "Be": 0.0}, "lowest_empty_state_shares": {"O": 0.47, "Si": 0.0, "Hf": 0.49, "Tm": 0.02, "Be": 0.01}, "threshold_shift_V": -0.228, "largest_force_left_eV_per_angstrom": 0.115, "dopants": {"Be": {"effective_coordination_number": 3.41, "oxygen_bond_angstrom": 1.6, "share_of_its_oxygens_on_Si": 0.46, "share_of_its_oxygens_on_Hf": 0.69}, "Tm": {"effective_coordination_number": 5.21, "oxygen_bond_angstrom": 2.223, "share_of_its_oxygens_on_Si": 0.59, "share_of_its_oxygens_on_Hf": 0.41}}, "Si_O_Si_bridges": 41, "oxygens_on_one_Si": 14, "O_O_bonds": 0}, "structure_from_the_learned_potentials": {"cell_angstrom": [10.5, 10.5, 28.0], "elements": "O O O O O Si Si O Si Si Si O Si Si O O O Si O Si Si O O Si Si Si O O O O O Si O O O O O O O O Si O O O Si O O O O O O O O Si O O O Si Si O Si Si Si O Si O Si O O O O O Hf O O O Hf O Hf O O O O O O O Hf O O O Hf Hf O O O O Hf O O O O O O Hf Hf O Hf O Hf O O Hf O O Hf Hf O O Hf O Hf O Hf O Hf O Hf O O Hf O Hf O O Hf O O O O O O O Hf Hf O O Tm O Tm Be O Be O O O Tm O Be O Tm Be O", "tags": "101011000000111100101101001100010011001110100001010111001011010010110110211222221212112212212221212111111112222111222112211211122212121221211211111111111111111111", "positions_angstrom": [[0.185, 6.436, 11.109], [6.463, 9.793, 5.127], [9.001, 5.151, 12.846], [7.145, 3.904, 5.507], [6.007, 4.938, 12.264], [9.472, 0.799, 8.968], [5.062, 9.721, 5.965], [4.737, 3.018, 6.051], [2.286, 0.317, 6.044], [1.471, 7.931, 7.313], [6.609, 5.971, 8.4], [3.157, 4.156, 7.781], [6.32, 7.192, 15.714], [9.942, 4.99, 11.553], [1.286, 7.91, 8.974], [4.182, 4.063, 16.497], [5.326, 6.929, 8.025], [5.747, 4.28, 6.242], [3.239, 5.038, 12.322], [3.699, 2.698, 7.24], [1.444, 6.941, 10.257], [4.635, 2.953, 11.224], [3.79, 0.089, 5.408], [4.627, 4.075, 12.398], [8.681, 3.822, 6.075], [6.807, 9.943, 8.394], [10.411, 0.038, 9.998], [7.187, 7.548, 11.834], [4.597, 8.189, 5.855], [6.177, 4.528, 7.793], [0.676, 4.201, 8.419], [3.88, 2.097, 10.003], [8.748, 3.639, 7.695], [8.982, 10.395, 5.187], [0.513, 3.802, 11.674], [6.576, 5.906, 9.982], [1.889, 9.407, 6.756], [8.011, 6.479, 7.679], [9.752, 2.311, 9.61], [7.808, 0.644, 8.922], [2.144, 4.28, 9.031], [4.516, 2.015, 8.459], [5.523, 9.571, 12.229], [9.978, 0.842, 7.404], [9.97, 1.032, 5.788], [5.452, 10.163, 7.504], [8.366, 7.775, 5.364], [2.441, 2.921, 9.905], [2.732, 6.909, 7.061], [2.37, 7.681, 11.478], [0.962, 0.732, 5.18], [2.986, 6.975, 13.989], [3.511, 0.649, 10.529], [3.31, 6.669, 12.432], [9.45, 2.54, 5.428], [2.49, 1.681, 6.918], [4.732, 7.055, 11.767], [7.912, 9.303, 5.706], [6.816, 9.08, 11.365], [6.459, 9.124, 9.768], [9.066, 6.73, 6.419], [6.19, 6.338, 11.468], [4.341, 6.862, 6.716], [4.889, 5.607, 5.811], [8.656, 0.207, 13.076], [9.337, 5.275, 5.737], [9.686, 3.792, 8.976], [8.07, 9.985, 11.747], [0.046, 7.358, 6.749], [2.374, 5.675, 9.8], [9.102, 4.745, 10.124], [7.828, 9.237, 7.339], [9.61, 9.358, 21.333], [9.062, 10.105, 17.047], [4.501, 3.766, 13.978], [0.222, 0.609, 21.054], [6.941, 7.608, 22.424], [5.79, 2.358, 22.864], [4.35, 2.356, 21.344], [2.982, 9.35, 22.806], [3.896, 2.46, 19.058], [0.538, 5.859, 22.87], [1.779, 10.242, 18.535], [5.79, 5.862, 22.864], [6.585, 3.128, 15.367], [9.495, 9.398, 19.259], [6.942, 4.109, 22.43], [2.98, 5.853, 22.818], [0.334, 4.73, 15.321], [0.223, 4.107, 21.057], [9.607, 2.359, 21.336], [5.431, 7.529, 18.7], [2.945, 0.607, 20.859], [5.47, 4.106, 21.048], [2.981, 2.349, 22.822], [6.381, 5.685, 15.105], [9.608, 5.859, 21.332], [6.262, 3.66, 18.152], [0.538, 2.356, 22.873], [9.067, 2.526, 15.181], [7.786, 7.642, 16.351], [7.049, 6.251, 18.749], [1.448, 4.03, 17.768], [5.563, 2.19, 17.032], [0.335, 5.681, 17.199], [5.908, 0.93, 18.564], [2.438, 0.533, 14.978], [5.472, 7.605, 21.038], [4.353, 5.855, 21.343], [2.948, 7.594, 20.858], [8.229, 2.362, 22.802], [8.585, 7.656, 18.591], [1.908, 2.631, 15.015], [1.895, 9.051, 15.732], [1.69, 7.604, 22.443], [1.688, 4.104, 22.449], [8.198, 4.108, 20.845], [4.223, 5.882, 19.163], [7.865, 9.656, 15.528], [8.198, 0.613, 20.844], [6.939, 0.609, 22.427], [6.978, 8.937, 18.618], [3.58, 0.437, 18.67], [8.229, 9.359, 22.794], [3.401, 4.245, 18.38], [9.057, 4.574, 16.977], [7.874, 0.427, 18.65], [2.945, 4.096, 20.865], [0.539, 9.356, 22.871], [4.355, 9.355, 21.336], [7.141, 0.94, 16.467], [1.69, 0.604, 22.445], [4.016, 10.07, 14.111], [0.226, 7.609, 21.049], [8.008, 4.27, 18.72], [5.79, 9.358, 22.857], [8.23, 5.862, 22.796], [9.616, 5.83, 19.132], [8.2, 7.606, 20.842], [10.31, 7.615, 17.339], [8.8, 2.307, 18.884], [5.468, 0.608, 21.042], [0.248, 2.75, 16.149], [0.524, 9.553, 17.268], [1.871, 0.539, 13.01], [3.806, 1.002, 16.68], [0.622, 1.669, 11.399], [5.104, 7.362, 16.757], [8.452, 4.569, 14.766], [7.585, 1.877, 15.168], [9.584, 1.401, 12.693], [2.384, 7.59, 15.42], [4.348, 9.197, 19.212], [2.109, 6.345, 16.335], [0.746, 0.808, 16.23], [2.592, 4.669, 14.894], [9.235, 9.569, 14.136], [5.366, 9.476, 13.786], [6.222, 8.522, 14.688], [3.297, 9.827, 12.045], [5.497, 4.251, 15.176], [7.376, 0.671, 14.052]]}, "structure_after_r2SCAN": {"cell_angstrom": [10.5, 10.5, 28.0], "elements": "O O O O O Si Si O Si Si Si O Si Si O O O Si O Si Si O O Si Si Si O O O O O Si O O O O O O O O Si O O O Si O O O O O O O O Si O O O Si Si O Si Si Si O Si O Si O O O O O Hf O O O Hf O Hf O O O O O O O Hf O O O Hf Hf O O O O Hf O O O O O O Hf Hf O Hf O Hf O O Hf O O Hf Hf O O Hf O Hf O Hf O Hf O Hf O O Hf O Hf O O Hf O O O O O O O Hf Hf O O Tm O Tm Be O Be O O O Tm O Be O Tm Be O", "tags": "101011000000111100101101001100010011001110100001010111001011010010110110211222221212112212212221212111111112222111222112211211122212121221211211111111111111111111", "positions_angstrom": [[0.211, 6.453, 11.06], [6.463, 9.793, 5.127], [9.049, 5.17, 12.758], [7.145, 3.904, 5.507], [6.118, 4.877, 12.21], [9.476, 0.792, 8.962], [5.062, 9.721, 5.965], [4.737, 3.018, 6.051], [2.286, 0.317, 6.044], [1.471, 7.931, 7.313], [6.609, 5.971, 8.4], [3.157, 4.156, 7.781], [6.419, 7.064, 15.456], [9.994, 4.996, 11.482], [1.31, 7.935, 8.967], [4.366, 3.878, 16.312], [5.326, 6.929, 8.025], [5.747, 4.28, 6.242], [3.367, 4.952, 12.184], [3.699, 2.698, 7.24], [1.475, 6.94, 10.224], [4.76, 2.882, 11.123], [3.79, 0.089, 5.408], [4.75, 4.0, 12.289], [8.681, 3.822, 6.075], [6.807, 9.943, 8.394], [10.489, 0.031, 9.922], [7.29, 7.513, 11.786], [4.597, 8.189, 5.855], [6.177, 4.528, 7.793], [0.676, 4.201, 8.419], [3.896, 2.079, 9.975], [8.748, 3.639, 7.695], [8.982, 10.395, 5.187], [0.574, 3.817, 11.577], [6.614, 5.877, 9.965], [1.889, 9.407, 6.756], [8.011, 6.479, 7.679], [9.757, 2.3, 9.6], [7.808, 0.636, 8.928], [2.145, 4.279, 9.023], [4.516, 2.015, 8.459], [5.623, 9.561, 12.09], [9.978, 0.842, 7.404], [9.97, 1.032, 5.788], [5.452, 10.163, 7.504], [8.366, 7.775, 5.364], [2.478, 2.936, 9.91], [2.732, 6.909, 7.061], [2.451, 7.607, 11.43], [0.962, 0.732, 5.18], [3.108, 6.837, 13.897], [3.452, 0.65, 10.477], [3.405, 6.577, 12.342], [9.45, 2.54, 5.428], [2.49, 1.681, 6.918], [4.831, 7.021, 11.737], [7.912, 9.303, 5.706], [6.904, 9.021, 11.259], [6.476, 9.026, 9.688], [9.066, 6.73, 6.419], [6.29, 6.3, 11.457], [4.341, 6.862, 6.716], [4.889, 5.607, 5.811], [8.778, 0.14, 12.834], [9.337, 5.275, 5.737], [9.691, 3.777, 8.968], [8.18, 9.93, 11.509], [0.046, 7.358, 6.749], [2.397, 5.683, 9.754], [9.117, 4.758, 10.089], [7.828, 9.237, 7.339], [9.812, 9.127, 21.033], [9.169, 9.863, 16.778], [4.599, 3.603, 13.832], [0.425, 0.378, 20.754], [7.144, 7.377, 22.124], [5.992, 2.127, 22.563], [4.553, 2.125, 21.044], [3.184, 9.119, 22.506], [4.106, 2.24, 18.779], [0.74, 5.628, 22.569], [1.974, 9.981, 18.307], [5.993, 5.631, 22.563], [6.714, 2.982, 15.15], [9.723, 9.167, 18.954], [7.145, 3.878, 22.129], [3.183, 5.622, 22.517], [0.495, 4.598, 15.112], [0.426, 3.876, 20.757], [9.81, 2.128, 21.036], [5.607, 7.31, 18.433], [3.147, 0.376, 20.558], [5.673, 3.875, 20.747], [3.184, 2.118, 22.522], [6.453, 5.537, 14.906], [9.811, 5.628, 21.032], [6.472, 3.406, 17.932], [0.741, 2.125, 22.573], [9.184, 2.366, 14.942], [7.898, 7.473, 16.069], [7.237, 6.021, 18.433], [1.622, 3.822, 17.532], [5.704, 1.992, 16.794], [0.524, 5.51, 16.986], [6.063, 0.676, 18.269], [2.518, 0.393, 14.844], [5.674, 7.374, 20.738], [4.556, 5.624, 21.043], [3.15, 7.363, 20.558], [8.432, 2.131, 22.501], [8.748, 7.45, 18.281], [2.01, 2.469, 14.853], [2.014, 8.883, 15.562], [1.893, 7.373, 22.142], [1.891, 3.872, 22.149], [8.4, 3.877, 20.544], [4.425, 5.658, 18.89], [8.007, 9.502, 15.239], [8.4, 0.382, 20.544], [7.141, 0.378, 22.127], [7.156, 8.723, 18.39], [3.751, 0.207, 18.413], [8.432, 9.128, 22.494], [3.544, 4.028, 18.183], [9.273, 4.302, 16.754], [8.026, 0.213, 18.366], [3.148, 3.865, 20.565], [0.742, 9.125, 22.57], [4.557, 9.124, 21.035], [7.299, 0.771, 16.203], [1.893, 0.373, 22.145], [4.109, 9.959, 13.971], [0.428, 7.378, 20.748], [8.196, 4.042, 18.459], [5.993, 9.127, 22.556], [8.432, 5.631, 22.496], [9.815, 5.634, 18.852], [8.403, 7.375, 20.541], [10.428, 7.417, 17.01], [9.034, 2.075, 18.6], [5.671, 0.377, 20.742], [0.325, 2.606, 15.968], [0.646, 9.367, 17.081], [1.934, 0.408, 12.888], [3.933, 0.845, 16.443], [0.781, 1.639, 11.277], [5.212, 7.246, 16.503], [8.524, 4.423, 14.618], [7.712, 1.728, 14.929], [9.67, 1.367, 12.479], [2.547, 7.435, 15.302], [4.534, 8.971, 18.924], [2.307, 6.177, 16.22], [0.841, 0.669, 16.124], [2.719, 4.502, 14.762], [9.376, 9.48, 13.855], [5.463, 9.408, 13.627], [6.324, 8.392, 14.441], [3.377, 9.716, 11.932], [5.592, 4.091, 15.03], [7.481, 0.553, 13.805]]}, "notes_on_the_results": {"known_limit": "Where our DFT code holds a lanthanide's 4f shell in the core, it uses pslibrary's PAW files with an added f projector. That projector was set by agreement with VASP, so a repeat in VASP isn't wholly independent. "}, "run_times": ["melt and quench of 2 cells with the learned potential PET-MAD, 64 runs (162 atoms): 2,083 to 5,245 s each on 4 vCPUs (AMD EPYC, Intel Xeon).", "r²SCAN relaxation in our DFT code, 128 runs (162 atoms): 116 to 1,040 s each on 16 vCPUs (AMD EPYC, Intel Xeon).", "HSE06 single point in our DFT code, 4 runs (162 atoms): 441 to 1,067 s each on 16 vCPUs (AMD EPYC, Intel Xeon)."]}